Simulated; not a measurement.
{"formula": "Ce2Ir3Cu", "space_group": "R-3m", "property": "plasma frequency and Fermi velocity", "method": {"name": "r²SCAN", "program": "The DFT code and BoltzTraP2 26.3.1", "known_error": "In our tests on 28 metals, its plasma frequencies missed the measured ones by 13% in the median and were mostly too high, most of all in the magnets Fe and FeSn, at 1.7 and 2.6 times the measured."}, "notes": ["BoltzTraP2 interpolated the bands from 231 irreducible k-points. The sums over the Fermi surface are at 300 K, without spin–orbit coupling. The plasma frequency is Drude's, unscreened. All electrons are taken to have one mean free path λ, which isn't calculated. Correlations that make electrons heavier are left out.", "Where Ce's 4f states lie at the Fermi level, their correlation can make the real velocity and plasma frequency far lower.", "The remaining notes are on the crystal's structure and ground state.", "r²SCAN leaves the 4f electron of trivalent Ce at the Fermi level, which can make an insulator a metal. A partly filled 4f shell has several states in r²SCAN, and a calculation can end in one that is up to 0.1 eV per atom above the lowest."], "values": {"plasma_frequency_eV": 2.4, "rms_fermi_velocity_1e5_m_per_s": 1.91, "resistivity_times_mean_free_path_1e-16_ohm_m2": 18.4, "lowest_plasma_frequency_eV": 2.37, "highest_plasma_frequency_eV": 2.41, "resistivity_times_mean_free_path_along_best_axis_1e-16_ohm_m2": 18.1, "resistivity_times_mean_free_path_along_worst_axis_1e-16_ohm_m2": 19.0}, "structure": {"cell": {"a": 5.485, "c": 12.139}, "sites": [["Ce", "6c", 0, 0, 0.3761], ["Ir", "9d", 0.5, 0, 0.5], ["Cu", "3a", 0, 0, 0]], "relaxed_in": "r²SCAN", "starting_structure": "a calculated one from the Alexandria database"}, "ground_state": {"method": "r²SCAN", "program": "dft", "energy_above_hull_meV_per_atom": 13, "magnetic_order": "none"}, "notes_on_the_results": {"notes": ["The plasma frequency is 2.41 eV in the ab plane and 2.37 along c, with a root mean square of 2.40. On their own k-mesh, these sums have 1.06 states per eV and atom at the Fermi level.", "The resistivity times λ is 18.1 × 10⁻¹⁶ Ω m² in the ab plane and 19.0 along c, with a harmonic mean of 18.4."]}, "run_times": {"this_property": ["r²SCAN single point with band energies, 2 runs (6 atoms, 484 k-points): 11 s (bands at 85 k-points) and 18 s (bands at 231 k-points) on 4 vCPUs (Intel Xeon).", "r²SCAN single point with band energies (6 atoms, 484 k-points, bands at 320 k-points): 19 s on 16 vCPUs (Intel Xeon).", "BoltzTraP2, band interpolation and Boltzmann transport, 2 runs (6 atoms, 9 bands): 4 s (85 irreducible k-points) and 6 s (231 irreducible k-points) on 4 vCPUs (AMD EPYC).", "Together these used 7.7 vCPU-minutes."]}}